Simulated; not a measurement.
{"step": "Al(C2H5)F* → Al(C2H5)* + F*", "face": "Ni₂Al₃(10-11)", "about": "Part of a network of reactions for the thermal atomic layer deposition of Ni2Al3 on itself. The slab was cut from the crystal at rev-vdW-DF2's lattice (a = 4.023, c = 4.895 Å), and is 8.5 Å thick, with its lowest 56% of atoms held and Al outermost. In rev-vdW-DF2 it had the lowest surface energy of 27 endings of 9 low-index faces that aren't polar, each in its smallest cell, at chemical potentials midway between those of the film's equilibria with its two neighbouring solids. In rev-vdW-DF2's tests of this slab with Cl, CO and an adatom, a finer k-mesh than the energies' moved an energy of adsorption by up to 0.01 eV (0.9%), a wider cell (where the site was the same) by 0.01 eV (0.9%), and more held layers by 0.04 eV (2.9%), where the percentages are of those energies' mean size.", "method": "Plane-wave PAW DFT in our DFT code. rev-vdW-DF2 made the structures and vibrations, from starts that learned potentials proposed, and r²SCAN+rVV10, optB88-vdW and RPBE are single points on those structures. optB88-vdW is close kin to rev-vdW-DF2, so their agreement shows little, and RPBE has no dispersion, so it binds large fragments too weakly. A star marks what is adsorbed. Each fragment is alone in its cell on a clean face, where a film that grows is crowded and rough. Energies are electronic, with no zero-point energy unless they say so. The slab is Al60Ni30, with its lowest 50 atoms held, in a cell of 1.21 nm² by 27.5 Å, with a dipole correction. Its k-mesh is 2×2 shifted for structures and 3×3 for energies, which are extrapolated from a Gaussian smearing of 0.2 eV. Each energy had a search for lower electronic states. rev-vdW-DF2's also tested for a magnet, and the other methods have spin only where it found one. Wavenumbers are with the slab held still, so by the reduced mass the stretch of a bond to one of its atoms is too low, by up to about half where that atom is much the lighter. Reactants and products are each at their lowest found, and apart, from runs that aren't among those timed here. Atoms count as bonded within 1.22 times the sum of their covalent radii plus 0.1 Å, and hollows of different stacking aren't told apart.", "search": "The learned potential PET-MAD began 18 scans and 40 guesses with the bonds half made, and refined the lowest, which it also tried at 24 other places. Another learned potential climbed from 32 copies of the lowest tops. DFT tried 3 of the lowest paths, and a lower one may exist. Moves between sites and conformers are taken to be faster than the step. One calculator jumped between all these structures, which is the likely cause of any warning on its trajectory's energy.", "known_errors": ["Against 15 barriers of small molecules on Ru, Rh, Ir and NiAl, derived from measurements (three are those of functionals that match molecular beams, one of them RPBE), the mean absolute error was 0.41 eV (46% of the mean size) in rev-vdW-DF2, 0.50 (55%) in r²SCAN+rVV10, 0.35 (39%) in optB88-vdW and 0.16 (18%) in RPBE. On average rev-vdW-DF2 put the 7 from the gas 0.56 eV (77%) too low, the 5 splittings on the surface 0.29 eV (31%) too low and the 3 recombinations 0.28 eV (22%) too high. In rev-vdW-DF2, 29 differences between them of over 0.2 eV (0.87 on average) were 58% off, and 86% had the right sign. So rev-vdW-DF2 missed our pass mark (0.2 eV and 25%, with differences under 50% off and 85% right in sign). RPBE met it. Trends between faces are barely tested. No measured case had a halogen, a precursor or a large ligand, or was on Mo or a silicide.", "In all 26 whole reactions that were checked against tabulated enthalpies (of metal halides, carbonyls and RuO₄), all four methods put the way from the gaseous precursor to the film too far uphill, by a mean 1.6 to 1.9 eV a molecule (47% to 57% of the mean size). Their spread doesn't show this error, and how it's shared among the steps is unknown.", "A random 162 steps were searched again on PET-MAD alone, about three times as hard and from another seed. In rev-vdW-DF2 its top was over 0.1 eV lower (about 14% of a typical barrier) in 24, and that much higher in 11. Only 10 of the lower ones were converged saddles that lead to the products, and those were at most 0.5 eV lower.", "As a test of the program alone, VASP made r²SCAN+rVV10 single points on the same structures for 1099 steps of smaller fragments without spin. Its barriers differed from our DFT code's by a mean 0.004 eV (0.6% of their mean size), and by at most 0.03."], "outcome": "The top is a saddle that was converged on DFT's forces, with a negative curvature along its mode. DFT relaxations from its two sides gave the structures before and after it. Those could stop at 0.05 eV/Å, so either may be a shelf and no true minimum.", "top_above_the_reactants_eV": {"rev-vdW-DF2": 0.16, "r²SCAN+rVV10": 0.23, "optB88-vdW": 0.13, "RPBE": 0.11, "range": "0.12 eV, 76% of their mean size (0.10 eV without RPBE)"}, "reaction_energy_eV": {"rev-vdW-DF2": -0.28, "r²SCAN+rVV10": -0.26, "optB88-vdW": -0.29, "RPBE": -0.35, "range": "0.09 eV, 31% of their mean size (0.03 eV without RPBE)", "signs": "agree"}, "rates": {"about": "By transition-state theory, at kT/h over the highest in free energy of the top and the two sides, with no tunnelling, diffusion or count of equivalent paths. Where two fragments meet, a constant is per site, and is to be multiplied by both coverages. The adsorbate's atoms vibrate harmonically on a rigid slab, with imaginary modes and those under 50 cm⁻¹ raised to that, which understates the entropy of what is loosely bound.", "°C": [200, 300, 400], "forward": {"rev-vdW-DF2_zero_point_change_to_the_top_eV": -0.01, "rev-vdW-DF2_prefactor_over_the_top_at_300_°C_per_s": "3.8e+12", "log10_rate_constant_per_s": {"rev-vdW-DF2": [11.0, 11.3, 11.5], "r²SCAN+rVV10": [10.2, 10.6, 10.9], "optB88-vdW": [11.2, 11.5, 11.6], "RPBE": [11.5, 11.7, 11.8], "range": [1.3, 1.1, 0.9], "range_without_RPBE": [1.0, 0.9, 0.7]}}, "backward": {"rev-vdW-DF2_zero_point_change_to_the_top_eV": 0.0, "rev-vdW-DF2_prefactor_over_the_top_at_300_°C_per_s": "4.3e+12", "log10_rate_constant_per_s": {"rev-vdW-DF2": [8.0, 8.8, 9.4], "r²SCAN+rVV10": [7.4, 8.4, 9.0], "optB88-vdW": [8.1, 8.9, 9.5], "RPBE": [7.7, 8.6, 9.2], "range": [0.7, 0.5, 0.5], "range_without_RPBE": [0.7, 0.5, 0.5]}}}, "in_rev-vdW-DF2": {"apart": {"Al(C2H5)F*": "Al to 4 Al; F to 1 Al", "Al(C2H5)*": "Al to 4 Al", "F*": "F to 2 Al"}, "along_the_path": {"before": {"eV_against_the_top_on_the_structures_mesh": -0.16, "parting_Al1–F9_Å": 1.91, "bonded": "Al to 4 Al; F to 1 Al"}, "top": {"eV_against_the_top_on_the_structures_mesh": 0.0, "parting_Al1–F9_Å": 2.61, "bonded": "Al to 4 Al; F to 1 Al"}, "after": {"eV_against_the_top_on_the_structures_mesh": -0.01, "parting_Al1–F9_Å": 2.98, "bonded": "Al to 4 Al; F to 1 Al"}}, "at_the_top": {"bonds_to_the_slab_Å": {"Al1–Al(s)": [2.57, 2.67, 2.69, 2.81], "F9–Al(s)": [1.74]}, "own_bonds_Å": {"Al1–C2": 1.98, "C2–H3": 1.1, "C2–H4": 1.1, "C2–C5": 1.54, "C5–H6": 1.1, "C5–H7": 1.1, "C5–H8": 1.1}, "bader_charge_e": -0.49, "bader_charges_e": {"Al1": 1.1, "C2": -0.64, "H3": -0.0, "H4": -0.01, "C5": 0.04, "H6": -0.03, "H7": -0.01, "H8": -0.0, "F9": -0.92}, "work_function_eV": {"clean": 3.87, "with_it": 4.25}, "largest_move_of_a_slab_atom_Å": 0.39, "wavenumbers_cm-1": "59i 46 56 99 110 131 157 184 235 278 505 587 607 906 932 981 1157 1213 1359 1394 1446 1456 2924 2926 2965 2977 3002", "structure_Å": "Al1 0.00 0.00 1.95; C2 -0.05 0.29 3.91; H3 0.99 0.37 4.26; H4 -0.46 -0.63 4.37; C5 -0.86 1.52 4.33; H6 -1.91 1.46 4.01; H7 -0.86 1.65 5.43; H8 -0.43 2.44 3.90; F9 1.34 2.24 1.91; Al(s) -1.53 1.11 0.04; Al(s) 1.70 -0.81 0.06; Al(s) 1.13 1.90 0.22; Al(s) -0.97 -1.61 0.21"}}, "run_times": ["a search for a fragment's poses with the learned potential PET-MAD (99 atoms): 536 s on 16 vCPUs (AMD EPYC).", "a search for a step's saddles with the learned potential PET-MAD (99 atoms): 893 s on 16 vCPUs (AMD EPYC).", "rev-vdW-DF2 search for a saddle and its ends in our DFT code, with the learned potential PET-MAD choosing the steps, 2 runs (99 atoms): 815 to 1,278 s each on 16 vCPUs (AMD EPYC, Intel Xeon).", "rev-vdW-DF2 relaxation of a slab in our DFT code (90 atoms): 31 s on 16 vCPUs (AMD EPYC).", "rev-vdW-DF2 single point on a slab in our DFT code, with a search for lower electronic states, 3 runs (90 to 99 atoms): 22 to 587 s each on 16 vCPUs (AMD EPYC, Intel Xeon).", "r²SCAN+rVV10 single point on a slab in our DFT code, with a search for lower electronic states, 2 runs (90 to 99 atoms): 195 to 209 s each on 16 vCPUs (AMD EPYC, Intel Xeon).", "optB88-vdW single point on a slab in our DFT code, with a search for lower electronic states, 2 runs (90 to 99 atoms): 54 to 123 s each on 16 vCPUs (AMD EPYC, Intel Xeon).", "RPBE single point on a slab in our DFT code, with a search for lower electronic states, 2 runs (90 to 99 atoms): 43 to 205 s each on 16 vCPUs (AMD EPYC, Intel Xeon).", "searches for saddles and their ends with a learned potential, and not DFT (99 atoms): 16 s on one shared H100.", "rev-vdW-DF2 force constants of an adsorbate by finite differences in our DFT code, 2 runs (99 atoms): 474 to 960 s each on 16 vCPUs (AMD EPYC, Intel Xeon)."]}